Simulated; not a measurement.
{"formula": "PdIn", "space_group": "Pm-3m", "property": "sound speeds, the Debye temperature, and rough estimates of the thermal conductivity", "method": {"name": "Christoffel's equation for sound, starting from the crystal as relaxed in AM05", "program": "VASP 6.6.1", "run_in": "AM05", "by_quantity": ["Debye temperature, longitudinal speed of sound, transverse speed of sound: AM05, from the elastic constants"], "in_general": "The elastic constants, from strained cells in the ground state's own method, give the speeds and the Debye temperature. Cahill's model gives the conductivity of a glass, and Slack's formula a rough one for the crystal, with no scattering calculated and the anharmonicity guessed from Poisson's ratio. In our test on 51 measured crystals, with r²SCAN's elastic constants, Slack's was typically off by a factor of 2.6, either way. The ground state's own program gives the stresses. Our own scripts fit the elastic constants to them, and apply the published formulas."}, "values": {"longitudinal_sound_speed_of_a_polycrystal_in_km/s": 4.16, "shear_sound_speed_of_a_polycrystal_in_km/s": 1.83, "Debye_mean_of_the_sound_speeds_in_km/s": 2.02, "highest_sound_speed_in_any_direction_in_km/s": 4.52, "lowest_sound_speed_in_any_direction_in_km/s": 1.22, "acoustic_impedance_of_a_polycrystal_in_MRayl": 44.8, "Debye_temperature_from_the_elastic_constants_in_K": 233, "least_lattice_thermal_conductivity_at_300_K_by_Cahill's_model_in_W/(m_K)": 0.62, "lattice_thermal_conductivity_at_300_K_by_Slack's_formula_in_W/(m_K)": null}, "structure": {"cell": {"a": 3.243}, "sites": [["Pd", "1a", 0, 0, 0], ["In", "1b", 0.5, 0.5, 0.5]], "relaxed_in": "AM05", "starting_structure": "a calculated one from the Materials Project"}, "notes_on_the_results": {"notes": ["Sound, from the elastic constants by VASP's AM05: in a polycrystal 4.16 km/s lengthwise and 1.83 in shear, from a bulk modulus of 138 GPa, a shear modulus of 36.1 GPa and a density of 10.77 g/cm³. Its acoustic impedance is 44.8 MRayl.", "The three waves' speeds in km/s are 3.85, 2.39 and 2.39 along a. Over all directions they range from 1.22 to 4.52.", "Debye temperature: 233 K, from a mean speed of 2.02 km/s, which is over the single crystal's directions and weights the slowest waves most.", "Cahill's model gives 0.62 W/(m K) at 300 K for the conductivity that its lattice would have as a glass, which is roughly the least that it could have.", "In AM05 it is a metal, whose electrons carry and scatter heat, so Slack's estimate is left out."]}, "run_times": {"this_calculation": ["The learned potential PET-OMat, finite-difference Hessian to precondition DFT's relaxation, 2 runs (2 atoms): 1 s each on 4 vCPUs (Intel Xeon).", "VASP, AM05 relaxation in a fixed cell for the elastic constants, 2 runs (2 atoms, 25×25×25 k-mesh, 1 step): 3.9 to 4.2 min each on 16 vCPUs (AMD EPYC).", "Together these used 2.2 vCPU-hours."]}}